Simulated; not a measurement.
{"formula": "Sc6Ni5Ru", "space_group": "Cmmm", "property": "optical response and colour of a metal", "method": {"name": "r²SCAN", "program": "dft", "known_error": "In our tests on 21 metals, its reflectance near 633 nm missed the measured one by 4 percentage points in the median, but by 19 to 28 in copper, TiN and AuAl₂, and in an earlier test by 38 in VN."}, "notes": ["The spectrum is that of independent particles, without local fields or spin–orbit coupling. The free electrons' damping isn't calculated, but taken as 0.1 eV. The transitions between bands are smeared by 0.1 eV, and their lifetimes, which would smooth peaks and dips, are left out.", "A reflectance is a flat surface's at normal incidence, and the colour is that of its mirror reflection in daylight. They and ε are means over polarisations. The film is free-standing and has that mean ε, and the sunlight is AM1.5G. The sphere is far smaller than the wavelength, and a value for a range is a mean over photon energy. The dip is the lowest clear local minimum from 390 to 750 nm, and its place is only rough.", "The lowest plasmon is taken as the first energy at which ε₁ rises through zero with an ε₂ under 2, or under 5 if that zero is sharp. The strongest peak of energy loss can lie far higher. Over 8 eV ε₁ often grazes zero, so the plasmon can be many eV wide, and another zero could have counted. Its energy hasn't been tested against measurement."], "structure": {"cell": {"a": 4.482, "b": 13.433, "c": 6.263}, "sites": [["Sc", "4k", 0, 0, 0.2489], ["Sc", "8n", 0, 0.3329, 0.2493], ["Ni", "2b", 0.5, 0, 0], ["Ni", "4i", 0, 0.1671, 0], ["Ni", "4j", 0, 0.1656, 0.5], ["Ru", "2c", 0.5, 0, 0.5]], "relaxed_in": "r²SCAN", "starting_structure": "a calculated one from the Alexandria database"}, "values": {"unscreened_plasma_energy_of_free_electrons_eV": 5.02, "least_unscreened_plasma_energy_over_polarisations_eV": 4.52, "polarisation_of_plasmon_and_onset": "along a", "lowest_plasmon_eV": 13.33, "interband_onset_eV": null, "reflectance_percent": {"450 nm": 39, "550 nm": 33, "633 nm": 41, "650 nm": 44}, "permittivity_at_633_nm": {"ε1": -1.2, "ε2": 7.6}, "dip_in_reflectance": {"wavelength_nm": 550, "reflectance_percent": 33}, "interband_ε2": {"0.5 eV": 76, "0.75 eV": 33, "1 eV": 16, "1.25 eV": 12, "1.5 eV": 9.5, "2 eV": 7.1, "3 eV": 12, "5 eV": 11}, "plasmonic_quality_−ε1/ε2_at_633_nm": 0.15, "colour_CIELAB": {"L*": 66, "a*": 7, "b*": -5, "C*": 8}, "sunlight_absorbed_by_an_opaque_piece_percent": 41, "daylight_through_a_10_nm_film_percent": 47, "width_of_hyperbolic_range_eV": 0.0, "absorption_of_a_small_sphere_in_water_um2_per_um3": {"400 to 700 nm": 19, "700 to 1350 nm": 8.4}, "mean_interband_ε2_from_800_to_2500_nm": 24}, "ground_state": {"method": "r²SCAN", "program": "dft", "energy_above_hull_meV_per_atom": 6, "magnetic_order": "none"}, "notes_on_the_results": {"notes": ["The free electrons' plasma energy is 5.02 eV (5.4 along a, 5.2 along b and 4.5 along c). The plasmon is given for light polarised along a, where the crystal conducts best. That polarisation's ε₁ first rises through zero at 2.01 eV, but with an ε₂ of 7.3 that is too damped to count as a plasmon. The lowest zero that is sharp, or has little loss, is the plasmon at 13.33 eV.", "Up to 8 eV, the mean ε₂ of the transitions between bands has local peaks of 14 at 3.7 eV and 4.3 at 7.2 eV. For light polarised along a, the ε₂ of the transitions between bands is already over 1 at 0.3 eV, the lowest energy that is looked at, so no onset is given. A clear window, in which it stays under 1 just above the plasmon, is looked for only where the plasmon lies under 5 eV.", "At 633 nm, depending on the polarisation, it reflects 40% along a, 40% along b and 44% along c, a contrast of 4 points.", "Between 0.5 and 5 eV, a small sphere of it in water absorbs with its most prominent peak at 1.91 eV, where its cross-section for each volume is 25 μm² per μm³ and ε is −1.8 + 7.4i for the polarisation that absorbs most. By 5 eV that cross-section has risen further, to 48. The sphere's plasmon needs ε₁ near −3.5 and a small ε₂.", "From 4.11 eV to 4.19 eV, ε₁ is negative for one polarisation and positive for another. But to count as hyperbolic it has to be larger in size than ε₂ in both, and no such range is 0.05 eV wide. Within that stretch it comes nearest at 4.15 eV, where ε is 0.41 + 14i along a, −0.38 + 14i along b and −0.28 + 14i along c."]}, "run_times": {"this_property": ["r²SCAN single point with independent-particle optics (12 atoms, 320 k-points, 80-point k-mesh for the optics, 206 bands, k·p interpolation between the k-points): 2.4 min on 4 vCPUs (AMD EPYC)."]}}